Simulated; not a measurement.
{"material": "In₀.₁₂₅Al₀.₆₈₇₅Ga₀.₁₈₇₅N/Al₀.₈₁₂₅Ga₀.₁₈₇₅N on GaN(0001)", "family": "junctions of wurtzite nitrides and oxides", "design": {"substrate": "GaN", "face": "0001", "first": "In0.125Al0.6875Ga0.1875N", "second": "Al0.8125Ga0.1875N"}, "junction": "In₀.₁₂₅Al₀.₆₈₇₅Ga₀.₁₈₇₅N/Al₀.₈₁₂₅Ga₀.₁₈₇₅N on GaN(0001)", "substrate": "GaN", "face": "0001", "method": "VASP 6.6.1, with our DFT code for larger cells. Each layer is strained to the substrate's lattice and relaxed in r²SCAN+rVV10. Its band edges are HSE06's, plus the shift that spin–orbit coupling gives the valence edge in r²SCAN. A superlattice of the two, relaxed in r²SCAN, lines them up. An alloy's conduction edge is the centre of its lowest unfolded valley. For the first layer, our DFT code then relaxed the small cell and several random ones of 256 atoms in r²SCAN+rVV10, under the same strain, and calculated their levels in HSE06. The random cells' mean edges take the place of the small cell's. They are lined up with that cell by the mean potential at their atoms. The two programs' energies are matched at the small cell's highest filled and lowest empty levels, and our DFT code's unfolded weights are scaled to match VASP's in the small cell. The superlattice, the spin–orbit shift and the structures that are shown are the small cell's.", "check_against_measurements": {"summary": "Against ten measured wurtzite junctions, all with GaN or ZnO as one side, changes in the barrier for holes were worse than predicting none. That comes from ScAlN on GaN, which missed a second-hand value (Jin et al., 2020, as quoted by Lonergan et al., 2026) by 0.79 eV. Our DFT code gives the same barrier within 0.01, and the cause is unchecked. Scandium was left out of these rules after that was seen. The other nine missed by 0.07 on average, where their measured barriers average only 0.11 and none is over 0.25, so they miss the bar too. Of four barriers for electrons, two came out at about half the measured value, and one at over twice it. Larger barriers are unchecked, and the gaps weren't scored.", "properties": {"barrier for electrons": {"bar": "missed, with only four measured junctions against the six needed, which were 0.18 eV off on barriers that average 0.33", "least_change_taken_as_resolved": "0.35 eV"}, "barrier for holes": {"bar": "missed, with an error in a change of 0.25 eV, or 0.09 without one junction with scandium, where predicting no change has 0.17 and the bar is half of that", "least_change_taken_as_resolved": "0.35 eV"}}, "failed": {"barrier for holes, counting one junction with scandium, which was then left out of the family": "an error in a change of 0.25 eV, against a bar of 0.09 and 0.17 for predicting no change"}}, "limits": "The atoms are at rest and the interfaces abrupt. Each layer is taken as coherent and uniform, whether or not it could be grown so. This method's gaps are mostly too small, by up to about 0.3 eV in cubic III–V compounds, 0.5 in cubic II–VI ones and 0.9 in ZnO, so it can close a narrow gap that is really open. On this polar face the layers' polarisation gives them fields. The barriers are the steps at the interfaces, without those. In the first layer, the small cell lines indium up in a chain, which tends to lift and split its top valence levels. That is why the edges are from larger cells. The splitting and the structures that are shown, the superlattice's too, have the chain, and aren't the random alloy's. The random cells' standard errors are only from the scatter between them, and their edges aren't known to have converged with their size. The alloy of the second layer has only its small cell. An alloy's small cell can split its top valence bands without any strain, which lifts its valence edge. The small cell also mixes the valleys, so the conduction edge can lie 0.3 eV or more above the cell's lowest level, and is then uncertain by about 0.1. The line-up is the mean over two cuts of the alloy's cell, of which the first is shown. The check against measurements was made without the larger cells, so it doesn't test that step.", "definition": "A barrier is the step in energy that a carrier meets in passing from the first layer into the second, as the mean of the superlattice's two interfaces. For electrons it is the second layer's conduction edge less the first's, and for holes the first layer's valence edge less the second's.", "barriers_eV": {"HSE06": {"electrons": 0.656, "holes": 0.036}, "HSE06 with spin–orbit coupling": {"electrons": 0.656, "holes": 0.034}}, "alignment_as_calculated": "of type I, with both carriers in the first layer, though its smaller barrier is near enough to zero for the method's error to change the type", "fields_along_0001_in_the_superlattices_layers_MV_per_cm": [-2.8, 3.2], "first_layer": {"material": "In0.125Al0.6875Ga0.1875N", "cell": "one special quasirandom structure of 32 atoms, and 6 random cells of 256 for its edges", "unstrained_a_by_Vegards_law_A": 3.172, "mean_strain_in_plane_percent": 0.32, "strain_along_growth_axis_percent": 0.25, "mean_tensile_stress_in_plane_GPa": 2.0, "mean_bond_lengths_A": {"Al–N": 1.908, "Ga–N": 1.961, "In–N": 2.094}, "band_gap_eV": {"HSE06": 3.977, "HSE06 with spin–orbit coupling": 3.979}, "standard_errors_of_the_random_cells_mean_eV": {"valence_edge": 0.009, "conduction_edge": 0.004, "gap": 0.013}, "small_cells_HSE06_valleys_above_its_own_conduction_edge_eV": {"Γ": [0.0], "U": [1.69, 1.65, 1.66], "K": [2.2], "M": [2.49, 2.47, 2.49]}, "small_cells_r2SCAN_splitting_of_top_two_valence_bands_by_strain_and_its_low_symmetry_eV": 0.222, "small_cells_own_highest_level_above_the_valence_edge_eV": 0.353, "structure_before_relaxing": {"cell_A": [[6.364, 0.0, 0.0], [-3.182, 5.511, 0.0], [0.0, 0.0, 10.187]], "symbols": ["In", "N", "Al", "N", "Al", "N", "Al", "N", "In", "N", "Al", "N", "Ga", "N", "Al", "N", "Ga", "N", "Al", "N", "Al", "N", "Al", "N", "Al", "N", "Ga", "N", "Al", "N", "Al", "N"], "positions_A": [[0.0, 1.837, 1.273], [0.0, 1.837, 3.183], [1.591, 0.919, 3.82], [1.591, 0.919, 0.637], [0.0, 1.837, 6.367], [0.0, 1.837, 8.277], [1.591, 0.919, 8.913], [1.591, 0.919, 5.73], [-1.591, 4.593, 1.273], [-1.591, 4.593, 3.183], [0.0, 3.674, 3.82], [0.0, 3.674, 0.637], [-1.591, 4.593, 6.367], [-1.591, 4.593, 8.277], [0.0, 3.674, 8.913], [0.0, 3.674, 5.73], [3.182, 1.837, 1.273], [3.182, 1.837, 3.183], [4.773, 0.919, 3.82], [4.773, 0.919, 0.637], [3.182, 1.837, 6.367], [3.182, 1.837, 8.277], [4.773, 0.919, 8.913], [4.773, 0.919, 5.73], [1.591, 4.593, 1.273], [1.591, 4.593, 3.183], [3.182, 3.674, 3.82], [3.182, 3.674, 0.637], [1.591, 4.593, 6.367], [1.591, 4.593, 8.277], [3.182, 3.674, 8.913], [3.182, 3.674, 5.73]]}, "structure_after_relaxing": {"cell_A": [[6.364, 0.0, 0.0], [-3.182, 5.511, 0.0], [0.0, 0.0, 10.232]], "symbols": ["In", "N", "Al", "N", "Al", "N", "Al", "N", "In", "N", "Al", "N", "Ga", "N", "Al", "N", "Ga", "N", "Al", "N", "Al", "N", "Al", "N", "Al", "N", "Ga", "N", "Al", "N", "Al", "N"], "positions_A": [[-0.001, 1.838, 1.291], [0.001, 1.837, 3.435], [1.603, 0.93, 3.933], [1.687, 0.982, 0.462], [-0.007, 1.835, 6.381], [-0.013, 1.833, 8.291], [1.604, 0.934, 8.842], [1.602, 0.965, 5.821], [-1.585, 4.595, 1.275], [-1.553, 4.617, 3.419], [0.02, 3.683, 3.919], [0.133, 3.743, 0.487], [-1.592, 4.589, 6.397], [-1.599, 4.585, 8.359], [0.022, 3.678, 8.858], [0.048, 3.661, 5.808], [3.181, 1.83, 1.239], [3.178, 1.791, 3.243], [4.759, 0.904, 3.88], [4.687, 0.826, 0.549], [3.192, 1.836, 6.398], [3.197, 1.844, 8.283], [4.76, 0.908, 8.88], [4.763, 0.909, 5.787], [1.579, 4.591, 1.227], [1.547, 4.614, 3.181], [3.156, 3.668, 3.87], [3.055, 3.643, 0.566], [1.593, 4.6, 6.4], [1.6, 4.6, 8.278], [3.159, 3.664, 8.892], [3.137, 3.651, 5.823]]}}, "second_layer": {"material": "Al0.8125Ga0.1875N", "cell": "one special quasirandom structure of 32 atoms", "unstrained_a_by_Vegards_law_A": 3.117, "mean_strain_in_plane_percent": 2.09, "strain_along_growth_axis_percent": -1.05, "mean_tensile_stress_in_plane_GPa": 9.5, "mean_bond_lengths_A": {"Al–N": 1.911, "Ga–N": 1.961}, "band_gap_eV": {"HSE06": 4.669, "HSE06 with spin–orbit coupling": 4.669}, "HSE06_valleys_above_conduction_edge_eV": {"Γ": [0.0], "U": [1.28, 1.28, 1.28], "K": [1.68], "M": [1.86, 1.84, 1.84]}, "r2SCAN_splitting_of_top_two_valence_bands_by_strain_and_the_cells_low_symmetry_eV": 0.311, "structure_before_relaxing": {"cell_A": [[6.364, 0.0, 0.0], [-3.182, 5.511, 0.0], [0.0, 0.0, 9.897]], "symbols": ["Al", "N", "Al", "N", "Al", "N", "Al", "N", "Al", "N", "Al", "N", "Al", "N", "Ga", "N", "Ga", "N", "Al", "N", "Al", "N", "Al", "N", "Ga", "N", "Al", "N", "Al", "N", "Al", "N"], "positions_A": [[0.0, 1.837, 1.237], [0.0, 1.837, 3.093], [1.591, 0.919, 3.711], [1.591, 0.919, 0.619], [0.0, 1.837, 6.185], [0.0, 1.837, 8.041], [1.591, 0.919, 8.66], [1.591, 0.919, 5.567], [-1.591, 4.593, 1.237], [-1.591, 4.593, 3.093], [0.0, 3.674, 3.711], [0.0, 3.674, 0.619], [-1.591, 4.593, 6.185], [-1.591, 4.593, 8.041], [0.0, 3.674, 8.66], [0.0, 3.674, 5.567], [3.182, 1.837, 1.237], [3.182, 1.837, 3.093], [4.773, 0.919, 3.711], [4.773, 0.919, 0.619], [3.182, 1.837, 6.185], [3.182, 1.837, 8.041], [4.773, 0.919, 8.66], [4.773, 0.919, 5.567], [1.591, 4.593, 1.237], [1.591, 4.593, 3.093], [3.182, 3.674, 3.711], [3.182, 3.674, 0.619], [1.591, 4.593, 6.185], [1.591, 4.593, 8.041], [3.182, 3.674, 8.66], [3.182, 3.674, 5.567]]}, "structure_after_relaxing": {"cell_A": [[6.364, 0.0, 0.0], [-3.182, 5.511, 0.0], [0.0, 0.0, 9.915]], "symbols": ["Al", "N", "Al", "N", "Al", "N", "Al", "N", "Al", "N", "Al", "N", "Al", "N", "Ga", "N", "Ga", "N", "Al", "N", "Al", "N", "Al", "N", "Ga", "N", "Al", "N", "Al", "N", "Al", "N"], "positions_A": [[0.001, 1.831, 1.225], [-0.001, 1.833, 3.133], [1.588, 0.917, 3.703], [1.556, 0.898, 0.632], [0.002, 1.836, 6.159], [0.003, 1.798, 8.053], [1.588, 0.917, 8.637], [1.591, 0.918, 5.602], [-1.595, 4.597, 1.225], [-1.595, 4.594, 3.133], [-0.005, 3.671, 3.698], [-0.034, 3.655, 0.688], [-1.592, 4.595, 6.159], [-1.624, 4.615, 8.053], [-0.003, 3.673, 8.639], [-0.003, 3.672, 5.603], [3.183, 1.838, 1.214], [3.183, 1.838, 3.181], [4.776, 0.922, 3.715], [4.809, 0.94, 0.608], [3.18, 1.836, 6.167], [3.178, 1.835, 8.076], [4.775, 0.92, 8.623], [4.773, 0.922, 5.612], [1.598, 4.597, 1.225], [1.594, 4.595, 3.19], [3.187, 3.675, 3.715], [3.218, 3.695, 0.608], [1.591, 4.593, 6.155], [1.622, 4.611, 8.055], [3.184, 3.675, 8.623], [3.185, 3.672, 5.612]]}}, "superlattice_before_relaxing": {"cell_A": [[6.364, 0.0, 0.0], [-3.182, 5.511, 0.0], [0.0, 0.0, 30.22]], "symbols": ["In", "N", "Al", "N", "Al", "N", "Al", "N", "In", "N", "Al", "N", "Ga", "N", "Al", "N", "Ga", "N", "Al", "N", "Al", "N", "Al", "N", "Al", "N", "Ga", "N", "Al", "N", "Al", "N", "In", "N", "Al", "N", "In", "N", "Al", "N", "Ga", "N", "Al", "N", "Al", "N", "Ga", "N", "Al", "N", "Al", "N", "Al", "N", "Al", "N", "Al", "N", "Al", "N", "Al", "N", "Ga", "N", "Ga", "N", "Al", "N", "Al", "N", "Al", "N", "Ga", "N", "Al", "N", "Al", "N", "Al", "N", "Al", "N", "Al", "N", "Al", "N", "Al", "N", "Ga", "N", "Al", "N", "Ga", "N", "Al", "N"], "positions_A": [[-0.001, 1.838, 1.291], [0.001, 1.837, 3.435], [1.603, 0.93, 3.933], [1.687, 0.982, 0.462], [-0.007, 1.835, 6.381], [-0.013, 1.833, 8.291], [1.604, 0.934, 8.842], [1.602, 0.965, 5.821], [-1.585, 4.595, 1.275], [-1.553, 4.617, 3.419], [0.02, 3.683, 3.919], [0.133, 3.743, 0.487], [-1.592, 4.589, 6.397], [-1.599, 4.585, 8.359], [0.022, 3.678, 8.858], [0.048, 3.661, 5.808], [3.181, 1.83, 1.239], [3.178, 1.791, 3.243], [4.759, 0.904, 3.88], [4.687, 0.826, 0.549], [3.192, 1.836, 6.398], [3.197, 1.844, 8.283], [4.76, 0.908, 8.88], [4.763, 0.909, 5.787], [1.579, 4.591, 1.227], [1.547, 4.614, 3.181], [3.156, 3.668, 3.87], [3.055, 3.643, 0.566], [1.593, 4.6, 6.4], [1.6, 4.6, 8.278], [3.159, 3.664, 8.892], [3.137, 3.651, 5.823], [-0.001, 1.838, 11.523], [0.001, 1.837, 13.667], [1.603, 0.93, 14.165], [1.687, 0.982, 10.694], [-1.585, 4.595, 11.507], [-1.553, 4.617, 13.65], [0.02, 3.683, 14.151], [0.133, 3.743, 10.719], [3.181, 1.83, 11.471], [3.178, 1.791, 13.475], [4.759, 0.904, 14.111], [4.687, 0.826, 10.781], [1.579, 4.591, 11.459], [1.547, 4.614, 13.413], [3.156, 3.668, 14.102], [3.055, 3.643, 10.798], [0.001, 1.831, 16.572], [-0.001, 1.833, 18.481], [1.588, 0.917, 19.051], [1.556, 0.898, 15.979], [0.002, 1.836, 21.507], [0.003, 1.798, 23.401], [1.588, 0.917, 23.984], [1.591, 0.918, 20.949], [-1.595, 4.597, 16.572], [-1.595, 4.594, 18.481], [-0.005, 3.671, 19.045], [-0.034, 3.655, 16.036], [-1.592, 4.595, 21.507], [-1.624, 4.615, 23.401], [-0.003, 3.673, 23.987], [-0.003, 3.672, 20.95], [3.183, 1.838, 16.561], [3.183, 1.838, 18.528], [4.776, 0.922, 19.062], [4.809, 0.94, 15.956], [3.18, 1.836, 21.515], [3.178, 1.835, 23.424], [4.775, 0.92, 23.97], [4.773, 0.922, 20.959], [1.598, 4.597, 16.573], [1.594, 4.595, 18.538], [3.187, 3.675, 19.062], [3.218, 3.695, 15.956], [1.591, 4.593, 21.502], [1.622, 4.611, 23.403], [3.184, 3.675, 23.97], [3.185, 3.672, 20.959], [0.001, 1.831, 26.487], [-0.001, 1.833, 28.396], [1.588, 0.917, 28.965], [1.556, 0.898, 25.894], [-1.595, 4.597, 26.487], [-1.595, 4.594, 28.396], [-0.005, 3.671, 28.96], [-0.034, 3.655, 25.951], [3.183, 1.838, 26.476], [3.183, 1.838, 28.443], [4.776, 0.922, 28.977], [4.809, 0.94, 25.87], [1.598, 4.597, 26.487], [1.594, 4.595, 28.452], [3.187, 3.675, 28.977], [3.218, 3.695, 25.87]]}, "superlattice_after_relaxing": {"cell_A": [[6.364, 0.0, 0.0], [-3.182, 5.511, 0.0], [0.0, 0.0, 30.22]], "symbols": ["In", "N", "Al", "N", "Al", "N", "Al", "N", "In", "N", "Al", "N", "Ga", "N", "Al", "N", "Ga", "N", "Al", "N", "Al", "N", "Al", "N", "Al", "N", "Ga", "N", "Al", "N", "Al", "N", "In", "N", "Al", "N", "In", "N", "Al", "N", "Ga", "N", "Al", "N", "Al", "N", "Ga", "N", "Al", "N", "Al", "N", "Al", "N", "Al", "N", "Al", "N", "Al", "N", "Al", "N", "Ga", "N", "Ga", "N", "Al", "N", "Al", "N", "Al", "N", "Ga", "N", "Al", "N", "Al", "N", "Al", "N", "Al", "N", "Al", "N", "Al", "N", "Al", "N", "Ga", "N", "Al", "N", "Ga", "N", "Al", "N"], "positions_A": [[-0.0, 1.84, 1.336], [-0.001, 1.836, 3.481], [1.601, 0.929, 3.969], [1.685, 0.975, 0.525], [-0.009, 1.834, 6.396], [-0.013, 1.834, 8.302], [1.605, 0.936, 8.836], [1.601, 0.965, 5.852], [-1.586, 4.592, 1.332], [-1.555, 4.615, 3.47], [0.018, 3.681, 3.955], [0.127, 3.745, 0.544], [-1.593, 4.588, 6.414], [-1.599, 4.585, 8.372], [0.024, 3.679, 8.855], [0.048, 3.661, 5.84], [3.178, 1.829, 1.287], [3.175, 1.789, 3.289], [4.757, 0.903, 3.912], [4.686, 0.825, 0.619], [3.192, 1.836, 6.414], [3.199, 1.844, 8.293], [4.761, 0.908, 8.879], [4.762, 0.909, 5.815], [1.576, 4.59, 1.278], [1.543, 4.612, 3.228], [3.153, 3.665, 3.902], [3.055, 3.643, 0.633], [1.593, 4.601, 6.416], [1.601, 4.601, 8.289], [3.158, 3.664, 8.891], [3.136, 3.65, 5.851], [0.002, 1.84, 11.499], [0.006, 1.841, 13.64], [1.602, 0.927, 14.13], [1.69, 0.986, 10.685], [-1.583, 4.597, 11.476], [-1.549, 4.619, 13.614], [0.016, 3.685, 14.118], [0.137, 3.745, 10.712], [3.181, 1.832, 11.456], [3.178, 1.794, 13.46], [4.764, 0.908, 14.069], [4.687, 0.826, 10.779], [1.58, 4.592, 11.446], [1.548, 4.614, 13.399], [3.163, 3.673, 14.066], [3.053, 3.642, 10.794], [-0.002, 1.838, 16.568], [-0.004, 1.836, 18.472], [1.584, 0.916, 19.05], [1.567, 0.905, 16.015], [0.004, 1.835, 21.503], [0.006, 1.798, 23.382], [1.589, 0.916, 23.971], [1.589, 0.918, 20.936], [-1.584, 4.596, 16.579], [-1.591, 4.592, 18.478], [-0.008, 3.669, 19.055], [-0.021, 3.662, 16.009], [-1.591, 4.596, 21.501], [-1.622, 4.617, 23.38], [-0.004, 3.672, 23.973], [-0.004, 3.671, 20.944], [3.187, 1.834, 16.601], [3.186, 1.837, 18.544], [4.78, 0.924, 19.074], [4.799, 0.93, 15.962], [3.179, 1.835, 21.506], [3.177, 1.834, 23.401], [4.776, 0.92, 23.946], [4.775, 0.922, 20.954], [1.589, 4.598, 16.609], [1.591, 4.596, 18.553], [3.19, 3.677, 19.069], [3.207, 3.693, 16.015], [1.591, 4.592, 21.498], [1.621, 4.61, 23.383], [3.186, 3.675, 23.946], [3.186, 3.673, 20.951], [-0.004, 1.828, 26.462], [-0.012, 1.828, 28.362], [1.599, 0.923, 28.895], [1.555, 0.897, 25.87], [-1.601, 4.592, 26.465], [-1.605, 4.585, 28.366], [0.011, 3.679, 28.902], [-0.036, 3.653, 25.924], [3.19, 1.842, 26.44], [3.192, 1.843, 28.386], [4.762, 0.908, 28.944], [4.811, 0.941, 25.829], [1.605, 4.599, 26.444], [1.601, 4.597, 28.383], [3.166, 3.668, 28.951], [3.222, 3.695, 25.828]]}, "run_times": ["r²SCAN+rVV10 relaxation of the 32-atom cell in our DFT code (32 atoms): 14 s on 16 vCPUs (Intel Xeon).", "HSE06 levels of the 32-atom cell in our DFT code (32 atoms): 23 s on 16 vCPUs (Intel Xeon).", "r²SCAN+rVV10 relaxation of a random cell of 256 atoms in our DFT code, 6 runs (256 atoms): 110 to 309 s each on 32 vCPUs (AMD EPYC, Intel Xeon).", "HSE06 levels of a random cell of 256 atoms in our DFT code, 6 runs (256 atoms): 81 to 204 s each on 32 vCPUs (AMD EPYC, Intel Xeon)."]}